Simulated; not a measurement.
{"fragment": "SiIN(CH3)2", "formula": "SiC2H6NI", "face": "Mo₃Si(110)", "about": "Part of a network of reactions for the thermal atomic layer deposition of Mo3Si on itself. The slab was cut from the crystal at rev-vdW-DF2's lattice (a = 4.891 Å), and is 6.7 Å thick, with its lowest 44% of atoms held and Si outermost. In rev-vdW-DF2 it had the lowest surface energy of 15 endings of 5 low-index faces that aren't polar, each in its smallest cell, at chemical potentials midway between those of the film's equilibria with its two neighbouring solids. In rev-vdW-DF2's tests of this slab with Cl, CO and an adatom, a finer k-mesh than the energies' moved an energy of adsorption by up to 0.008 eV (0.5%), a wider cell (where the site was the same) by 0.005 eV (0.3%), and more held layers by 0.05 eV (3.1%), where the percentages are of those energies' mean size.", "method": "Plane-wave PAW DFT. rev-vdW-DF2 made the structures and vibrations, from starts that learned potentials proposed, and r²SCAN+rVV10, optB88-vdW and RPBE are single points on those structures. optB88-vdW is close kin to rev-vdW-DF2, so their agreement shows little, and RPBE has no dispersion, so it binds large fragments too weakly. A star marks what is adsorbed. Each fragment is alone in its cell on a clean face, where a film that grows is crowded and rough. Energies are electronic, with no zero-point energy unless they say so. The slab is Mo48Si24, with its lowest 32 atoms held, in a cell of 1.35 nm² by 22.5 Å, with a dipole correction. Its k-mesh is 2×2 shifted for structures and 3×3 shifted for energies, which are extrapolated from a Gaussian smearing of 0.2 eV. Each energy had a search for lower electronic states. rev-vdW-DF2's also tested for a magnet, and the other methods have spin only where it found one. Free molecules and solids were relaxed in rev-vdW-DF2 too, in cells and meshes of their own, and each method has one cutoff for them and the slab. Atoms count as bonded within 1.22 times the sum of their covalent radii plus 0.1 Å, and hollows of different stacking aren't told apart. Wavenumbers are with the slab held still, so by the reduced mass the stretch of a bond to one of its atoms is too low, by up to about half where that atom is much the lighter.", "search": "The learned potential PET-MAD relaxed 112 starts, which were made by docking it at random sites. It then tried 96 changes to the lowest. Another learned potential relaxed 144 more starts. DFT relaxed 5 of the proposed structures.", "known_errors": ["Against 9 binding energies of H, O and small molecules on Ru, Rh and Ir, derived from measurements, the mean absolute error was 0.33 eV (29% of the mean size) in rev-vdW-DF2, 0.49 (43%) in r²SCAN+rVV10, 0.33 (29%) in optB88-vdW and 0.29 (25%) in RPBE. In rev-vdW-DF2, all of them were too strong. RPBE's error is mostly that of NH₃ and two alkanes, which it binds too weakly or not at all. In rev-vdW-DF2, 7 differences between them of over 0.2 eV (0.61 on average) were 25% off, and 100% had the right sign. So rev-vdW-DF2 missed our pass mark (0.2 eV and 25%, with differences under 50% off and 85% right in sign). Trends between faces are barely tested. No measured case had a halogen, a precursor or a large ligand, or was on Mo or a compound.", "A random 75 early fragments were searched again, about three times as hard and from another seed. In rev-vdW-DF2 that found a state over 0.1 eV lower (3% of a mean formation energy) in 6 of them, by at most 0.8 eV. The larger ones among them had had about 50 to 65 starts on PET-MAD, where later ones have 112."], "first_starts_that_became_something_else_on_PET-MAD": {"SiN(CH3)2* + I*": 24}, "formation_energy_eV": {"reaction": "2 CH4(g) + NH3(g) + SiH4(g) + HI(g) → SiIN(CH3)2* + 5 H2(g)", "rev-vdW-DF2": -0.9, "r²SCAN+rVV10": -0.72, "optB88-vdW": -0.93, "RPBE": 0.81, "range": "1.74 eV, 207% of their mean size (0.21 eV without RPBE)", "signs": "differ, but only by RPBE's"}, "in_rev-vdW-DF2": {"bonded": "N to 1 Mo; Si to 2 Mo and 1 Si", "bonds_to_the_slab_Å": {"N5–Mo(s)": [2.37], "Si10–Si(s)": [2.35], "Si10–Mo(s)": [2.47, 2.93]}, "own_bonds_Å": {"C1–N5": 1.49, "N5–C6": 1.48, "N5–Si10": 1.84, "Si10–I11": 2.52}, "bader_charge_e": -0.17, "bader_charges_e": {"C1": 0.28, "N5": -1.35, "C6": 0.29, "Si10": 0.98, "I11": -0.47}, "work_function_eV": {"clean": 4.7, "with_it": 4.55}, "d_band_centre_of_the_bonded_atoms_when_clean_eV": -0.28, "largest_move_of_a_slab_atom_Å": 0.16, "wavenumbers_cm-1": "23 36 83 103 157 168 200 229 244 273 337 349 422 468 583 896 997 1068 1094 1129 1198 1378 1405 1415 1423 1436 1439 2909 2915 2979 2981 2995 3024", "poses_and_their_eV_above_it_on_the_structures_mesh": [["N to 1 Mo; Si to 2 Mo and 1 Si", 0.0], ["N to 1 Si; Si to 2 Mo and 2 Si", 0.03], ["N to 1 Si; Si to 3 Mo and 2 Si", 0.22]], "structure_Å": "C1 0.00 0.00 2.51; H2 0.29 -0.18 3.56; H3 -1.06 0.29 2.48; H4 0.13 -0.93 1.94; N5 0.82 1.09 1.92; C6 0.61 2.29 2.76; H7 -0.44 2.61 2.70; H8 0.87 2.07 3.81; H9 1.25 3.12 2.41; Si10 2.59 0.67 1.61; I11 3.51 -0.10 3.82; Mo(s) 0.54 1.13 -0.43; Mo(s) 3.69 1.40 -0.48; Si(s) 2.15 -0.97 -0.01"}, "run_times": ["a search for a fragment's poses with the learned potential PET-MAD (83 atoms): 488 s on 16 vCPUs (AMD EPYC).", "relaxations with a learned potential, and not DFT (83 atoms): 23 s on one shared H100.", "rev-vdW-DF2 relaxation of a slab, 6 runs (72 to 83 atoms): 31 to 266 s each on 16 vCPUs (AMD EPYC, Intel Xeon).", "rev-vdW-DF2 single point on a slab, with a search for lower electronic states, 4 runs (72 to 83 atoms): 19 to 455 s each on 16 vCPUs (AMD EPYC).", "r²SCAN+rVV10 single point on a slab, with a search for lower electronic states, 2 runs (72 to 83 atoms): 95 to 149 s each on 16 vCPUs (AMD EPYC).", "optB88-vdW single point on a slab, with a search for lower electronic states, 2 runs (72 to 83 atoms): 30 to 95 s each on 16 vCPUs (AMD EPYC).", "RPBE single point on a slab, with a search for lower electronic states, 2 runs (72 to 83 atoms): 39 s each on 16 vCPUs (AMD EPYC).", "rev-vdW-DF2 force constants of an adsorbate by finite differences in the DFT code, 2 runs (83 atoms): 506 to 1,284 s each on 16 vCPUs (AMD EPYC, Intel Xeon)."]}